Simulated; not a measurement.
{"formula": "W2Ir3Ga", "space_group": "P4/mmm", "property": "Bader charges", "method": {"name": "r²SCAN, with Bader's analysis of the density", "program": "our DFT code", "known_error": "In our tests on over 100 crystals, our DFT code's and VASP's mean charges of an element differed by 0.01 e in the median, and by about 0.3 e at most, in perchlorates, where our DFT code's match a calculation with all the electrons."}, "notes": ["A Bader charge is not an oxidation state: in a salt it's usually smaller, and in an alloy it also counts how the atoms share the space.", "Our own script averages the atoms' charges, and gives any maximum of the density on a bond between two like atoms of a non-metal or metalloid to those atoms.", "Electrons between the atoms, as in an electride, count as an atom's unless the density has a maximum there.", "The values leave out spin–orbit coupling."], "structure": {"cell": {"a": 2.801, "c": 11.108}, "sites": [["W", "2g", 0, 0, 0.1739], ["Ir", "1c", 0.5, 0.5, 0], ["Ir", "2h", 0.5, 0.5, 0.3431], ["Ga", "1b", 0, 0, 0.5]], "relaxed_in": "r²SCAN", "starting_structure": "a calculated one from the Alexandria database"}, "values": {"mean_charges_e": {"W": 0.98, "Ir": -0.9, "Ga": 0.75}, "mean_basin_volumes_Å3": {"W": 13.0, "Ir": 17.0, "Ga": 10.1}}, "ground_state": {"method": "r²SCAN", "program": "our DFT code", "energy_above_hull_meV_per_atom": 12, "magnetic_order": "none"}, "run_times": {"this_property": ["Our DFT code, r²SCAN single point with Bader charges (6 atoms, 972 k-points): 20 s on 4 vCPUs (AMD EPYC)."]}}